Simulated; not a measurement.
{"formula": "CaPd7Ge2", "space_group": "I4/mmm", "property": "optical response and colour of a metal", "method": {"name": "r²SCAN", "program": "dft", "known_error": "In our tests on 21 metals, its reflectance near 633 nm missed the measured one by 4 percentage points in the median, but by 19 to 28 in copper, TiN and AuAl₂, and in an earlier test by 38 in VN."}, "notes": ["The spectrum is that of independent particles, without local fields or spin–orbit coupling. The free electrons' damping isn't calculated, but taken as 0.1 eV. The transitions between bands are smeared by 0.1 eV, and their lifetimes, which would smooth peaks and dips, are left out.", "A reflectance is a flat surface's at normal incidence, and the colour is that of its mirror reflection in daylight. They and ε are means over polarisations. The film is free-standing and has that mean ε, and the sunlight is AM1.5G. The sphere is far smaller than the wavelength, and a value for a range is a mean over photon energy.", "The lowest plasmon is taken as the first energy at which ε₁ rises through zero with an ε₂ under 2, or under 5 if that zero is sharp."], "values": {"unscreened_plasma_energy_of_free_electrons_eV": 3.51, "least_unscreened_plasma_energy_over_polarisations_eV": 3.35, "polarisation_of_plasmon_and_onset": "along c", "lowest_plasmon_eV": null, "interband_onset_eV": null, "reflectance_percent": {"450 nm": 50, "550 nm": 58, "633 nm": 59, "650 nm": 59}, "permittivity_at_633_nm": {"ε1": -4.0, "ε2": 23}, "interband_ε2": {"0.5 eV": 79, "0.75 eV": 51, "1 eV": 31, "1.25 eV": 20, "1.5 eV": 25, "2 eV": 22, "3 eV": 11, "5 eV": 6.0}, "plasmonic_quality_−ε1/ε2_at_633_nm": 0.17, "colour_CIELAB": {"L*": 80, "a*": 1, "b*": 7, "C*": 7}, "sunlight_absorbed_by_an_opaque_piece_percent": 41, "daylight_through_a_10_nm_film_percent": 26, "width_of_hyperbolic_range_eV": 0.0, "absorption_of_a_small_sphere_in_water_um2_per_um3": {"400 to 700 nm": 19, "700 to 1350 nm": 5.5}, "mean_interband_ε2_from_800_to_2500_nm": 38}, "structure": {"cell": {"a": 4.058, "c": 20.257}, "sites": [["Ca", "2a", 0, 0, 0], ["Pd", "2b", 0, 0, 0.5], ["Pd", "4d", 0, 0.5, 0.25], ["Pd", "8g", 0, 0.5, 0.1054], ["Ge", "4e", 0, 0, 0.3257]], "relaxed_in": "r²SCAN", "starting_structure": "a calculated one from the Alexandria database"}, "ground_state": {"method": "r²SCAN", "program": "dft", "energy_above_hull_meV_per_atom": 49, "magnetic_order": "none"}, "notes_on_the_results": {"notes": ["The free electrons' plasma energy is 3.51 eV (3.3 across c and 3.8 along c). The plasmon is given for light polarised along c, where the crystal conducts best. That polarisation's ε₁ first rises through zero at 1.30 eV, but with an ε₂ of 15 that is too damped to count as a plasmon. That polarisation has no plasmon up to 24 eV.", "Up to 8 eV, the mean ε₂ of the transitions between bands has a local peak of 27 at 1.6 eV. For light polarised along c, the ε₂ of the transitions between bands is already over 1 at 0.3 eV, the lowest energy that is looked at, so no onset is given.", "The absorption of a small sphere of it in water has no strong, clear peak between 0.5 and 5 eV, but rises to 73 μm² per μm³ by 5 eV. The sphere's plasmon needs ε₁ near −3.5 and a small ε₂.", "From 6.87 eV to 7.14 eV, ε₁ is negative for one polarisation and positive for another, and that is the widest of several such stretches. But to count as hyperbolic it has to be larger in size than ε₂ in both, and no such range is 0.05 eV wide. Within that stretch it comes nearest at 7.00 eV, where ε is −0.81 + 3.5i across c and 0.28 + 3.8i along c."]}, "run_times": {"this_property": ["r²SCAN single point with independent-particle optics (10 atoms, 512 k-points, 173 bands, k·p interpolation between the k-points): 2.8 min on 4 vCPUs (AMD EPYC)."]}}